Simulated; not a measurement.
{"formula": "Mg2GeSe4", "space_group": "Pnma", "property": "relaxed structure and ground state", "method": {"name": "rev-vdW-DF2", "program": "VASP 6.6.1", "in_general": "The crystal is relaxed with density functional theory in VASP, a plane-wave PAW code, using rev-vdW-DF2, a nonlocal van der Waals functional, with spin. DFT starts from a learned potential's guess (PET-MAD or PET-OMat) where that lies near the starting structure, and from the starting structure too where the guess goes far. A few collinear magnetic orders are tried wherever a moment survives, and the relaxation keeps the starting symmetry unless such an order lowers it. All this is at 0 K, for perfectly ordered crystals, without zero-point energy, spin–orbit coupling or a Hubbard U. VASP gives the energies, forces and stresses, and our own optimiser moves the atoms and the cell, with the stress corrected for the finite cutoff."}, "values": {"volume_Å3_per_atom": 24.12, "density_g_per_cm3": 4.3, "formation_energy_eV_per_atom": -0.851, "band_gap_eV": 1.29, "least_direct_gap_eV": 1.44, "magnetic_order": "none"}, "structure": {"cell": {"a": 13.509, "b": 7.859, "c": 6.361}, "sites": [["Mg", "4a", 0, 0, 0], ["Mg", "4c", 0.2305, 0.25, 0.496], ["Ge", "4c", 0.4116, 0.25, 0.9112], ["Se", "4c", 0.0724, 0.25, 0.7501], ["Se", "4c", 0.407, 0.25, 0.2818], ["Se", "8d", 0.169, 0.5139, 0.2429]], "relaxed_in": "rev-vdW-DF2", "starting_structure": "a calculated one from the Materials Project", "before_relaxation": {"space_group": "Pnma", "cell": {"a": 13.5, "b": 7.854, "c": 6.338}, "sites": [["Mg", "4a", 0, 0, 0], ["Mg", "4c", 0.2308, 0.25, 0.4973], ["Ge", "4c", 0.4114, 0.25, 0.9104], ["Se", "4c", 0.0708, 0.25, 0.7481], ["Se", "4c", 0.4071, 0.25, 0.2784], ["Se", "8d", 0.1681, 0.5156, 0.245]]}}, "notes_on_the_results": {"notes": ["Relaxed Mg₂GeSe₄: space group Pnma, 28 atoms in the primitive cell, 24.12 Å³ per atom, 4.30 g/cm³", "Neighbours: Mg1 has 6 Se (4 at 2.71 and 2 at 2.76 Å) [MgSe₆ octahedron, angles 83 to 97°]. Mg2 has 6 Se (1 at 2.68, 3 at 2.75 and 2 at 2.78 Å) [MgSe₆ octahedron, angles 82 to 98°]. Ge has 4 Se (1 at 2.36 and 3 at 2.40 Å) [GeSe₄ tetrahedron, angles 101 to 117°]. Se1 has 1 Ge at 2.40 Å and 3 Mg (1 at 2.68 and 2 at 2.71 Å). Se2 has 1 Ge at 2.36 Å and 3 Mg (2 at 2.71 and 1 at 2.75 Å). Se3 has 1 Ge at 2.40 Å and 3 Mg (1 at 2.75, 1 at 2.76 and 1 at 2.78 Å). The shortest Mg–Ge distance is 3.48 Å and Mg–Mg 3.93 Å.", "Formation energy: −0.851 eV per atom, from hcp Mg (space group P6_3/mmc), Ge (space group Fd-3m) and trigonal Se (space group P3_121).", "Magnetism: no moments survive from a start with parallel spins.", "Band gap (rev-vdW-DF2): 1.29 eV, indirect, from Γ to a point near k = (0, 0, 0.33). The least direct gap is 1.44 eV, at a point near k = (0, 0, 0.3). Here k is in the reciprocal axes of the conventional cell."]}, "run_times": {"this_calculation": ["The learned potential PET-MAD, first guess at the structure, which DFT may not use (28 atoms): 11 s on 4 vCPUs (Intel Xeon).", "VASP, rev-vdW-DF2 single point, 2 runs (28 atoms): 89 s (8 k-points, spin-polarised, light settings) and 2.3 min (36 k-points) on 32 vCPUs (AMD EPYC).", "The learned potential PET-OMat, finite-difference Hessian to precondition DFT's relaxation (28 atoms): 9 s on 4 vCPUs (AMD EPYC).", "VASP, rev-vdW-DF2 relaxation (28 atoms, 8 k-points, 3 steps): 3.7 min on 32 vCPUs (AMD EPYC).", "VASP, rev-vdW-DF2 single point with band energies (28 atoms, 18 k-points, bands at 60 k-points): 6.3 min on 32 vCPUs (Intel Xeon).", "Together these used 7.4 vCPU-hours."]}}